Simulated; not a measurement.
{"material": "Fd-3m MgCu₂(100) on Cmcm Pd₃S(110)", "family": "joints between two conductors", "design": {"substrate": "Pd3S", "film": "MgCu2", "fit": 1}, "method": "One abrupt interface between two stoichiometric slabs in vacuum, at 0 K, with the film strained to the substrate. Indices are on the axes of each space group's standard setting. Each crystal was relaxed beforehand in r²SCAN+rVV10 in VASP. The learned potential PET-MAD ranked its faces and endings, and with D3 chose the arrangement, and but for magnetic metals and some other magnets set the film's thinning and inner displacements and each slab's far face, which DFT holds as they are. r²SCAN+rVV10 in our DFT code (PAW, 480 eV, dipole correction) relaxed up to 6 Å on each side of the interface, and the same atoms of each slab alone, for up to three pairs of endings. The values are those of the pair with the highest work of separation less the cost of its two cuts, which is the potential's less what the bare slabs gain in DFT.", "check_against_measurements": {"summary": "The works were compared with published values for 30 pairs. The 6 pairs of solid elements, whose values rest on estimated surface energies, were 0.27 J/m² off (root mean square), but the 24 of a metal on a carbide, nitride or boride, mostly measured as liquid drops and then raised by 28% (the median by which the solid metals' calculated surface energies exceed their liquids' measured surface tensions), were 1.3 J/m² too high on average, and their differences hardly beat predicting none (1.15 against 1.26 J/m²). The work functions of 41 faces, nearly all of elements, were 0.31 eV off, and 0.11 eV too low on average. Works between other compounds, and the distance, are unchecked. About a fifth of the library was added after this comparison: most of its magnets, ordered alloys and semimetals, every crystal of over 24 atoms, and those with Pr, Nd or a noble gas.", "properties": {"work of separation": {"bar": "missed, with an error in a change of 1.18 J/m², against a bar of 0.45 and 1.44 for predicting no change", "least_change_taken_as_resolved": "1.45 J/m²"}, "contact potential": {"bar": "missed, with an error in a change of 0.41 eV, against a bar of 0.30 and 0.82 for predicting no change", "least_change_taken_as_resolved": "0.45 eV"}}}, "warnings": ["Nothing tests how far the two crystals would react in time, or whether this interface could be grown. Other faces, endings or oxygen contents can give very different values."], "caution": "Some of these results are doubtful; see the notes after them.", "substrate": {"formula": "Pd3S", "space_group": "Cmcm", "lattice_lengths_A": [7.367, 5.358, 6.299], "face": "(110)", "cells_in_the_ending": 1, "outer_planes_before_relaxing": "Pd, Pd at 0.3 Å, S at 1.0 Å, Pd at 1.7 Å", "on_the_relaxed_bare_face": "each element's outermost atom lies at a depth of 0.0 Å for Pd and 0.2 Å for S", "bare_work_function_eV": 5.01}, "film": {"formula": "MgCu2", "space_group": "Fd-3m", "lattice_lengths_A": [6.94, 6.94, 6.94], "face": "(100)", "cells_in_the_ending": 1, "outer_planes_before_relaxing": "Cu₂, Mg at 0.9 Å, Cu₂ at 1.7 Å, Mg at 2.6 Å", "on_the_relaxed_bare_face": "each element's outermost atom lies at a depth of 0.0 Å for Cu and 0.6 Å for Mg", "note": "The lattice lengths are the unstrained crystal's, and the bare levels the strained film's.", "bare_work_function_eV": 4.3}, "fit": "6 cells of MgCu₂(100) on 5 of Pd₃S(110), with [01-3] along [1-11], in 143.5 Å² and 246 atoms; the film is strained by +3.8% and −4.3% in the plane and +0.7% along its normal", "values": {"work_of_separation_J_per_m2": 3.22, "shortest_distance_across_A": 2.21, "contact_potential_eV": -0.71}, "standard_errors": {"work_of_separation_J_per_m2": 0.17, "contact_potential_eV": 0.3, "shortest_distance_across_A": 0.07}, "definitions": {"work_of_separation_J_per_m2": "The energy to part the interface into two relaxed slabs, with the film still strained.", "shortest_distance_across_A": "The shortest distance between an atom of the substrate and one of the film.", "contact_potential_eV": "The film's work function less the substrate's, on the bare faces that join.", "standard_errors": "Rough allowances for tied endings, a field in a slab, charge in r²SCAN's bands or a semimetal's gap on the k-mesh. They aren't statistical, and leave out the method's own error."}, "search": ["the learned potential PET-MAD, with D3's dispersion, relaxed 48 placings of 6 pairs of endings, and has a work of separation of 3.42 J/m² for this one", "Pd₃S ends, before relaxing and in one cell of its face, in Pd, Pd at 0.3 Å, S at 1.0 Å, Pd at 1.7 Å", "MgCu₂ ends, before relaxing and in one cell of its face, in Cu₂, Mg at 0.9 Å, Cu₂ at 1.7 Å, Mg at 2.6 Å"], "other_endings": ["in the same DFT with MgCu₂ ending in Mg, Cu₂ at 0.9 Å, Mg at 1.7 Å, Cu₂ at 2.6 Å, which ranks 0.02 J/m² behind: contact potential −1.31 eV and work of separation 3.20 J/m², with a bare work function of 3.70 eV for MgCu₂ and Cu–S nearest across (its joined cell's furthest atom, of Pd, moved 2.60 Å; less sure, for a rearranged joined cell, a rearranged bare slab and the start of a reaction or of mixing)", "in the same DFT with Pd₃S ending in Pd, S at 0.6 Å, Pd at 1.3 Å, Pd₂ at 2.0 Å, which ranks 0.22 J/m² behind: contact potential −0.57 eV and work of separation 2.88 J/m², with a bare work function of 4.87 eV for Pd₃S and Cu–S nearest across (its joined cell's furthest atom, of Pd, moved 2.58 Å; less sure, for a rearranged joined cell, the start of a reaction or of mixing and a slab that may have changed form)", "another pair of endings ties with the first, in this ranking or in the potential's alone, so its values could have come first"], "bonding": "shortest distance across 2.21 Å (Cu–S, the film's atom first); contacts within 1.17 times their covalent radii and 0.7 Å of both atoms' shortest: Cu–S 5.6 per nm² at 2.21–2.53 Å, Mg–Pd 10.5 per nm² at 2.44–3.09 Å, Cu–Pd 38.3 per nm² at 2.44–2.96 Å, Mg–S 0.7 per nm² at 2.68 Å", "structure": {"cell_A": [[-9.109, 6.299, 0.0], [-4.555, -12.599, 0.0], [0.0, 0.0, 38.4]], "symbols": "S Pd Pd Pd Pd S Pd Pd S Pd Pd Pd Pd S Pd Pd S Pd Pd Pd Pd S Pd Pd S Pd Pd Pd Pd S Pd Pd S Pd Pd Pd Pd S Pd Pd S Pd Pd Pd Pd S Pd Pd S Pd Pd Pd Pd S Pd Pd S Pd Pd Pd Pd S Pd Pd S Pd Pd Pd Pd S Pd Pd S Pd Pd Pd Pd S Pd Pd S Pd Pd Pd Pd S Pd Pd S Pd Pd Pd Pd S Pd Pd S Pd Pd Pd Pd S Pd Pd S Pd Pd Pd Pd S Pd Pd S Pd Pd Pd Pd S Pd Pd Mg Cu Cu Mg Cu Cu Mg Cu Cu Mg Cu Cu Mg Cu Cu Mg Cu Cu Mg Cu Cu Mg Cu Cu Mg Cu Cu Mg Cu Cu Mg Cu Cu Mg Cu Cu Mg Cu Cu Mg Cu Cu Mg Cu Cu Mg Cu Cu Mg Cu Cu Mg Cu Cu Mg Cu Cu Mg Cu Cu Mg Cu Cu Mg Cu Cu Mg Cu Cu Mg Cu Cu Mg Cu Cu Mg Cu Cu Mg Cu Cu Mg Cu Cu Mg Cu Cu Mg Cu Cu Mg Cu Cu Mg Cu Cu Mg Cu Cu Mg Cu Cu Mg Cu Cu Mg Cu Cu Mg Cu Cu Mg Cu Cu Mg Cu Cu Mg Cu Cu Mg Cu Cu Mg Cu Cu", "substrate_atoms": 120, "positions_from_the_learned_potential_A": [[-5.96, -4.72, 7.08], [-7.09, -1.58, 7.84], [-4.85, -6.28, 8.38], [-4.85, -3.18, 8.39], [-7.19, -4.73, 8.99], [-8.46, -1.57, 9.69], [-6.22, -1.57, 10.41], [-4.97, -4.73, 10.74], [-7.29, -4.72, 11.35], [-8.55, -1.58, 12.04], [-6.3, -6.3, 12.71], [-6.3, -3.15, 12.71], [-8.61, -4.72, 13.36], [-5.3, -1.59, 14.06], [-7.62, -1.66, 14.63], [-6.37, -4.78, 15.1], [-8.71, -4.66, 15.71], [-5.37, -1.76, 16.41], [-7.93, -6.22, 17.17], [-7.66, -3.08, 17.0], [-5.58, -4.83, 17.84], [-6.66, -1.4, 18.38], [-8.98, -1.34, 18.77], [-8.0, -4.24, 19.51], [-5.96, 1.58, 7.08], [-7.09, 4.72, 7.84], [-4.85, 0.02, 8.38], [-4.85, 3.12, 8.39], [-7.19, 1.57, 8.99], [-8.46, 4.72, 9.69], [-10.78, -7.87, 10.41], [-4.97, 1.57, 10.74], [-7.29, 1.58, 11.35], [-8.55, 4.72, 12.04], [-6.3, 0.0, 12.71], [-6.3, 3.15, 12.71], [-8.61, 1.57, 13.36], [-9.9, -7.87, 14.08], [-7.64, 4.7, 14.71], [-6.38, 1.78, 15.0], [-8.7, 1.65, 15.66], [-9.99, -8.04, 16.41], [-7.52, 0.01, 16.73], [-7.84, 3.14, 17.17], [-5.45, 1.69, 17.61], [-11.28, -7.87, 18.49], [-10.07, 3.47, 18.77], [-7.44, 0.89, 19.38], [-10.52, 1.58, 7.08], [-2.53, -1.58, 7.84], [-9.4, 0.02, 8.38], [-9.4, 3.12, 8.39], [-2.64, -4.73, 8.99], [-3.91, -1.57, 9.69], [-1.67, -1.57, 10.41], [-9.52, 1.57, 10.74], [-2.74, -4.72, 11.35], [-3.99, -1.58, 12.04], [-10.86, 0.0, 12.71], [-1.75, -3.15, 12.71], [-4.06, -4.72, 13.36], [-0.77, -1.58, 14.06], [-3.09, -1.8, 14.71], [-1.89, -4.69, 15.08], [-4.16, -4.69, 15.83], [-0.83, -1.34, 16.37], [-3.26, -6.29, 17.23], [-3.17, -3.25, 17.28], [-9.95, 1.13, 17.56], [-1.47, -0.56, 18.48], [-5.28, -2.84, 19.57], [-3.27, -4.57, 20.04], [-5.96, -11.02, 7.08], [-7.09, -7.88, 7.84], [-0.29, 0.02, 8.38], [-4.85, -9.47, 8.39], [-2.64, 1.57, 8.99], [-8.46, -7.87, 9.69], [-6.22, -7.87, 10.41], [-4.97, -11.03, 10.74], [-2.74, 1.58, 11.35], [-8.55, -7.88, 12.04], [-1.75, 0.0, 12.71], [-6.3, -9.45, 12.71], [-4.06, 1.57, 13.36], [-5.33, -7.86, 14.03], [-7.7, -7.75, 14.69], [-6.34, -11.22, 15.06], [-4.15, 1.51, 15.66], [-5.5, -7.56, 16.33], [-3.28, -0.18, 16.92], [-7.55, -9.5, 16.85], [-5.33, -11.06, 17.81], [-6.71, -7.85, 18.26], [-9.04, -8.53, 19.02], [-3.23, 1.38, 19.07], [-10.52, -4.72, 7.08], [-11.64, -1.58, 7.84], [-9.4, -6.28, 8.38], [-9.4, -3.18, 8.39], [-11.75, -4.73, 8.99], [-3.91, -7.87, 9.69], [-10.78, -1.57, 10.41], [-9.52, -4.73, 10.74], [-11.85, -4.72, 11.35], [-3.99, -7.88, 12.04], [-10.86, -6.3, 12.71], [-10.86, -3.15, 12.71], [-4.06, -11.02, 13.36], [-9.84, -1.57, 13.99], [-3.14, -7.74, 14.66], [-10.93, -4.66, 15.05], [-4.11, -11.06, 15.64], [-10.05, -1.46, 16.25], [-12.14, -6.24, 17.05], [-3.5, -9.32, 16.93], [-10.17, -3.96, 17.66], [-11.25, -1.78, 18.28], [-4.92, -6.97, 19.53], [-12.05, -4.94, 19.58], [-0.4, 0.27, 31.32], [-4.44, -8.17, 30.55], [-12.3, -3.89, 30.55], [-6.1, -10.23, 29.61], [-1.53, -0.28, 28.84], [-12.93, -5.49, 28.84], [-3.82, -9.18, 27.95], [-5.53, -11.29, 27.09], [-6.65, -9.17, 27.09], [-11.78, -4.98, 26.21], [-4.95, -9.71, 25.37], [-2.67, 1.84, 25.38], [-0.39, 0.26, 24.55], [-4.36, -8.11, 23.62], [-12.35, -3.95, 23.64], [-5.95, -10.16, 22.82], [-1.46, -0.28, 22.04], [-12.9, -5.57, 21.97], [-3.88, -9.12, 20.81], [-5.5, -11.22, 20.36], [-6.65, -9.15, 20.13], [-2.68, -6.03, 31.32], [-2.16, -1.87, 30.55], [-10.02, 2.41, 30.55], [-3.82, -3.93, 29.61], [-3.81, -6.58, 28.84], [-10.65, 0.81, 28.84], [-1.54, -2.88, 27.95], [-3.25, -4.99, 27.09], [-4.38, -2.87, 27.09], [-9.5, 1.32, 26.21], [-2.67, -3.41, 25.37], [-4.95, -4.46, 25.38], [-2.69, -6.05, 24.54], [-2.14, -1.88, 23.65], [-10.05, 2.35, 23.69], [-3.84, -3.94, 22.76], [-3.85, -6.5, 21.88], [-10.76, 0.75, 22.08], [-1.54, -2.89, 21.24], [-9.78, 1.27, 20.01], [-3.2, -1.54, 19.43], [-4.95, -1.83, 31.32], [-4.44, 2.33, 30.55], [-3.19, 0.31, 30.55], [-6.1, 0.27, 29.61], [-6.08, -2.38, 28.84], [-3.82, -1.29, 28.84], [-3.82, 1.32, 27.95], [-5.53, -0.79, 27.09], [-6.65, 1.33, 27.09], [-2.67, -0.78, 26.21], [-4.95, 0.79, 25.37], [-7.23, -0.26, 25.38], [-4.98, -1.83, 24.5], [-4.36, 2.39, 23.65], [-3.26, 0.2, 23.72], [-6.08, 0.3, 22.72], [-6.12, -2.27, 21.87], [-3.84, -1.39, 21.85], [-3.54, 1.23, 21.46], [-5.26, -0.3, 20.13], [-5.46, 2.14, 20.16], [-7.23, 2.37, 31.32], [-11.27, -6.07, 30.55], [-10.02, -8.09, 30.55], [-8.37, 4.47, 29.61], [-8.36, 1.82, 28.84], [-6.1, 2.91, 28.84], [-10.65, -7.08, 27.95], [-7.8, 3.41, 27.09], [-8.93, 5.53, 27.09], [-4.95, 3.42, 26.21], [-7.23, 4.99, 25.37], [-9.51, 3.94, 25.38], [-7.24, 2.35, 24.56], [-11.19, -6.04, 23.66], [-10.01, -8.1, 23.66], [-8.37, 4.45, 22.81], [-8.37, 1.82, 21.92], [-6.26, 2.92, 22.14], [-10.73, -7.18, 21.02], [-7.77, 3.31, 20.11], [-8.95, 5.46, 20.18], [-7.23, -8.13, 31.32], [-6.71, -3.97, 30.55], [-5.47, -5.99, 30.55], [-8.37, -6.03, 29.61], [-8.36, -8.68, 28.84], [-6.1, -7.59, 28.84], [-6.09, -4.98, 27.95], [-7.8, -7.09, 27.09], [-8.93, -4.97, 27.09], [-4.95, -7.08, 26.21], [-7.23, -5.51, 25.37], [-9.51, -6.56, 25.38], [-7.24, -8.12, 24.49], [-6.65, -3.93, 23.59], [-5.53, -6.03, 23.64], [-8.36, -6.02, 22.7], [-8.47, -8.65, 21.75], [-6.13, -7.59, 21.91], [-5.93, -4.96, 20.96], [-7.72, -6.7, 20.21], [-9.81, -6.04, 18.92], [-9.51, -3.93, 31.32], [-8.99, 0.23, 30.55], [-7.75, -1.79, 30.55], [-10.65, -1.83, 29.61], [-10.64, -4.48, 28.84], [-8.38, -3.39, 28.84], [-8.37, -0.78, 27.95], [-10.08, -2.89, 27.09], [-11.21, -0.77, 27.09], [-7.23, -2.88, 26.21], [-9.51, -1.31, 25.37], [-11.78, -2.36, 25.38], [-9.49, -3.95, 24.49], [-8.94, 0.25, 23.66], [-7.8, -1.85, 23.63], [-10.73, -1.9, 22.75], [-10.65, -4.55, 21.88], [-8.42, -3.44, 21.87], [-8.42, -0.83, 21.19], [-10.26, -3.03, 20.18], [-11.3, -0.68, 20.19]], "relaxed_positions_A": [[-5.96, -4.72, 7.08], [-7.09, -1.58, 7.84], [-4.85, -6.28, 8.38], [-4.85, -3.18, 8.39], [-7.19, -4.73, 8.99], [-8.46, -1.57, 9.69], [-6.22, -1.57, 10.41], [-4.97, -4.73, 10.74], [-7.29, -4.72, 11.35], [-8.55, -1.58, 12.04], [-6.3, -6.3, 12.71], [-6.3, -3.15, 12.71], [-8.61, -4.72, 13.36], [-5.29, -1.59, 14.05], [-7.6, -1.62, 14.63], [-6.35, -4.83, 15.14], [-8.67, -4.74, 15.72], [-5.32, -1.67, 16.45], [-7.84, -6.25, 17.24], [-7.66, -3.1, 16.93], [-5.5, -4.76, 17.96], [-6.61, -1.57, 18.45], [-9.0, -1.27, 18.81], [-7.56, -3.69, 19.59], [-5.96, 1.58, 7.08], [-7.09, 4.72, 7.84], [-4.85, 0.02, 8.38], [-4.85, 3.12, 8.39], [-7.19, 1.57, 8.99], [-8.46, 4.72, 9.69], [-10.78, -7.87, 10.41], [-4.97, 1.57, 10.74], [-7.29, 1.58, 11.35], [-8.55, 4.72, 12.04], [-6.3, 0.0, 12.71], [-6.3, 3.15, 12.71], [-8.61, 1.57, 13.36], [-9.87, -7.87, 14.07], [-7.6, 4.67, 14.71], [-6.36, 1.66, 15.0], [-8.64, 1.58, 15.66], [-9.99, -7.93, 16.43], [-7.54, -0.06, 16.83], [-7.8, 3.09, 17.16], [-5.47, 1.56, 17.6], [-11.34, -7.89, 18.47], [-10.17, 3.45, 18.83], [-7.39, 0.91, 19.47], [-10.52, 1.58, 7.08], [-2.53, -1.58, 7.84], [-9.4, 0.02, 8.38], [-9.4, 3.12, 8.39], [-2.64, -4.73, 8.99], [-3.91, -1.57, 9.69], [-1.67, -1.57, 10.41], [-9.52, 1.57, 10.74], [-2.74, -4.72, 11.35], [-3.99, -1.58, 12.04], [-10.86, 0.0, 12.71], [-1.75, -3.15, 12.71], [-4.06, -4.72, 13.36], [-0.73, -1.59, 14.0], [-3.08, -1.7, 14.71], [-1.86, -4.66, 15.06], [-4.11, -4.65, 15.76], [-0.8, -1.62, 16.29], [-3.29, -6.3, 17.12], [-3.18, -3.21, 17.24], [-9.99, 1.13, 17.55], [-1.15, -0.56, 18.3], [-4.79, -2.67, 19.66], [-3.16, -4.76, 19.95], [-5.96, -11.02, 7.08], [-7.09, -7.88, 7.84], [-0.29, 0.02, 8.38], [-4.85, -9.47, 8.39], [-2.64, 1.57, 8.99], [-8.46, -7.87, 9.69], [-6.22, -7.87, 10.41], [-4.97, -11.03, 10.74], [-2.74, 1.58, 11.35], [-8.55, -7.88, 12.04], [-1.75, 0.0, 12.71], [-6.3, -9.45, 12.71], [-4.06, 1.57, 13.36], [-5.3, -7.87, 14.02], [-7.64, -7.74, 14.71], [-6.34, -11.1, 15.09], [-4.1, 1.45, 15.66], [-5.4, -7.84, 16.37], [-3.1, -0.13, 17.04], [-7.71, -9.44, 16.87], [-5.38, -10.86, 17.85], [-6.63, -7.91, 18.27], [-9.09, -8.09, 19.09], [-3.26, 1.6, 19.07], [-10.52, -4.72, 7.08], [-11.64, -1.58, 7.84], [-9.4, -6.28, 8.38], [-9.4, -3.18, 8.39], [-11.75, -4.73, 8.99], [-3.91, -7.87, 9.69], [-10.78, -1.57, 10.41], [-9.52, -4.73, 10.74], [-11.85, -4.72, 11.35], [-3.99, -7.88, 12.04], [-10.86, -6.3, 12.71], [-10.86, -3.15, 12.71], [-4.06, -11.02, 13.36], [-9.84, -1.58, 14.0], [-3.09, -7.82, 14.69], [-10.89, -4.77, 15.05], [-4.07, -11.05, 15.63], [-9.99, -1.58, 16.29], [-12.25, -6.28, 17.06], [-3.22, -9.46, 16.98], [-10.0, -4.45, 17.75], [-11.3, -1.66, 18.29], [-4.78, -7.02, 19.54], [-12.04, -5.02, 19.6], [-0.43, 0.27, 31.37], [-4.47, -8.17, 30.61], [-12.33, -3.89, 30.61], [-6.13, -10.23, 29.67], [-1.56, -0.28, 28.89], [-12.96, -5.49, 28.89], [-3.85, -9.18, 28.01], [-5.56, -11.29, 27.15], [-6.68, -9.17, 27.15], [-11.81, -4.98, 26.26], [-4.98, -9.71, 25.43], [-2.71, 1.84, 25.43], [-0.43, 0.26, 24.58], [-4.39, -8.12, 23.68], [-12.39, -3.95, 23.69], [-6.0, -10.16, 22.85], [-1.56, -0.29, 22.05], [-12.98, -5.57, 22.01], [-3.85, -9.2, 20.89], [-5.56, -11.25, 20.36], [-6.59, -9.09, 20.19], [-2.71, -6.03, 31.37], [-2.19, -1.87, 30.61], [-10.06, 2.41, 30.61], [-3.85, -3.93, 29.67], [-3.84, -6.58, 28.89], [-10.68, 0.81, 28.89], [-1.57, -2.89, 28.01], [-3.28, -4.99, 27.15], [-4.41, -2.87, 27.15], [-9.54, 1.31, 26.26], [-2.71, -3.41, 25.43], [-4.98, -4.46, 25.43], [-2.7, -6.05, 24.59], [-2.19, -1.87, 23.7], [-10.09, 2.36, 23.73], [-3.83, -3.93, 22.85], [-3.82, -6.53, 21.94], [-10.75, 0.75, 22.1], [-1.65, -2.91, 21.26], [-9.76, 1.21, 19.99], [-2.83, -0.93, 19.72], [-4.99, -1.83, 31.37], [-4.47, 2.33, 30.61], [-3.22, 0.31, 30.61], [-6.13, 0.27, 29.67], [-6.11, -2.38, 28.89], [-3.85, -1.29, 28.89], [-3.85, 1.31, 28.01], [-5.56, -0.79, 27.15], [-6.68, 1.33, 27.15], [-2.7, -0.78, 26.26], [-4.98, 0.79, 25.43], [-7.26, -0.26, 25.43], [-5.01, -1.83, 24.53], [-4.4, 2.41, 23.7], [-3.3, 0.22, 23.75], [-6.13, 0.27, 22.73], [-6.17, -2.35, 21.82], [-3.93, -1.35, 21.88], [-3.63, 1.31, 21.46], [-5.18, -0.15, 19.97], [-5.47, 2.39, 20.02], [-7.26, 2.37, 31.37], [-11.3, -6.07, 30.61], [-10.06, -8.09, 30.61], [-8.4, 4.46, 29.67], [-8.39, 1.82, 28.89], [-6.13, 2.91, 28.89], [-10.68, -7.08, 28.01], [-7.84, 3.41, 27.15], [-8.96, 5.53, 27.15], [-4.98, 3.41, 26.26], [-7.26, 4.99, 25.43], [-9.54, 3.94, 25.43], [-7.26, 2.35, 24.59], [-11.25, -6.04, 23.7], [-10.05, -8.09, 23.66], [-8.44, 4.43, 22.84], [-8.39, 1.8, 21.93], [-6.26, 2.9, 22.12], [-10.87, -7.2, 21.01], [-7.86, 3.3, 20.11], [-9.06, 5.42, 20.28], [-7.26, -8.13, 31.37], [-6.75, -3.97, 30.61], [-5.5, -5.99, 30.61], [-8.4, -6.03, 29.67], [-8.39, -8.68, 28.89], [-6.13, -7.59, 28.89], [-6.12, -4.99, 28.01], [-7.84, -7.09, 27.15], [-8.96, -4.97, 27.15], [-4.98, -7.08, 26.26], [-7.26, -5.51, 25.43], [-9.54, -6.56, 25.43], [-7.28, -8.1, 24.52], [-6.69, -3.94, 23.62], [-5.52, -6.01, 23.68], [-8.37, -6.04, 22.63], [-8.48, -8.6, 21.73], [-6.1, -7.55, 21.95], [-5.72, -4.88, 20.94], [-7.36, -6.56, 20.08], [-9.39, -5.37, 20.02], [-9.54, -3.93, 31.37], [-9.02, 0.23, 30.61], [-7.78, -1.79, 30.61], [-10.68, -1.83, 29.67], [-10.67, -4.48, 28.89], [-8.41, -3.39, 28.89], [-8.4, -0.79, 28.01], [-10.11, -2.89, 27.15], [-11.24, -0.77, 27.15], [-7.26, -2.88, 26.26], [-9.54, -1.31, 25.43], [-11.81, -2.36, 25.43], [-9.52, -3.97, 24.52], [-8.95, 0.26, 23.71], [-7.82, -1.85, 23.64], [-10.74, -1.9, 22.82], [-10.74, -4.53, 21.91], [-8.51, -3.48, 21.92], [-8.45, -0.86, 21.23], [-10.24, -3.09, 20.08], [-11.22, -0.8, 20.32]], "largest_force_eV_per_A": 0.075}, "notes_on_the_results": {"warnings": ["The joined cell has rearranged, moving an atom of Pd in Pd₃S by 1.7 Å and an atom of Cu in MgCu₂ by 2.6 Å, and another search could end elsewhere.", "The crystals have begun to react or mix, and the values include that. These atoms have lost at least half of their shortest bonds to their own crystal, and are bonded to the other: 1 Pd of Pd₃S (from S to Mg).", "Alone, the slab of Pd₃S has rearranged, moving an atom of Pd by 3.1 Å. Its bare levels are that slab's, and the work is measured against it."]}, "run_times": ["structure search with the learned potential PET-MAD and D3 (246 atoms): 949 s on 16 vCPUs (AMD EPYC).", "r²SCAN+rVV10 relaxation of a slab in our DFT code, 7 runs (120 to 246 atoms): 86 to 2,206 s each on 16 vCPUs (AMD EPYC, Intel Xeon).", "r²SCAN+rVV10 single point of a slab in our DFT code, 3 runs (246 atoms): 548 to 1,270 s each on 60 vCPUs (AMD EPYC, Intel Xeon).", "r²SCAN+rVV10 single point of a slab in our DFT code, 4 runs (120 to 126 atoms): 162 to 327 s each on 16 vCPUs (AMD EPYC)."]}